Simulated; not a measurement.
{"subject": "InSb with C on 6.25% of the Sb sites (9.0×10²⁰ cm⁻³)", "series": ["Dopants on 6.25% of the Sb sites of InSb (9.0×10²⁰ cm⁻³)", "C on Sb in InSb"], "host": {"name": "InSb", "space_group": "F-43m", "conventional_vectors_ang": {"a": [6.521, 0.0, 0.0], "b": [0.0, 6.521, 0.0], "c": [0.0, 0.0, 6.521]}, "about": "Its lattice was relaxed beforehand in our DFT code, with r²SCAN+rVV10.", "conduction_edge_at": "Γ", "valence_edge_at": "Γ"}, "cell": {"about": "One neutral dopant in a periodic cell with the undoped lattice, so the dopants form an ordered array, all of them substitutional, with no pairs, clusters or compensating defects. It doesn't show whether so much can be dissolved, or how much of it would be active in a real sample. In particular, one neutral dopant can't form a negative DX centre by taking another's electron.", "formula": "In16Sb15C", "nearest_dopants_apart_ang": 11.3, "vectors_ang": [[-6.521, 6.521, 6.521], [6.521, -6.521, 6.521], [6.521, 6.521, -6.521]]}, "structure": {"method": "r²SCAN in VASP 6.6.1 (our patched build), on a k-mesh of 3×3×3, through Γ, with our own optimiser. PBEsol first relaxed 6 starts with no symmetry in a cell of 64 atoms: the dopant on its site, with its neighbours moved out or in, with a bond broken in either of two ways, and shaken. r²SCAN then relaxed the lowest few there, each with the symmetry that it nearly had, and the best once more with no symmetry and a bond stretched. The lowest, and up to three others that might be lower at this concentration, were then relaxed in this cell. A form with less symmetry is taken only if it's lower by about 0.03 eV. In r²SCAN, a dopant whose valence differs from the replaced atom's began with a moment, and unless one is given lost it, or was lower without it. A hybrid's own relaxation, which wasn't run, might trap a carrier that this leaves free.", "site": "Sb site, beside 4 In", "point_group": "-43m", "keeps_the_site's_symmetry": true, "dopant's_move_ang": 0.0, "bonds_ang": ["In 2.264", "In 2.264", "In 2.264", "In 2.264"], "the_replaced_atom's_bonds_ang": ["In 2.824", "In 2.824", "In 2.824", "In 2.824"], "atoms_near_the_dopant_ang": ["C 0.000 0.000 0.000", "In -1.307 -1.307 -1.307", "In 1.307 1.307 -1.307", "In 1.307 -1.307 1.307", "In -1.307 1.307 1.307"]}, "lattice_strain": {"method": "r²SCAN in VASP 6.6.1 (our patched build): the doped cell's stress, less the undoped cell's and corrected for the plane waves' cutoff and the forces left on its atoms, over the host's stiffness. This is the strain that would free the cell, to first order, averaged over the dopant's orientations. It includes the free carriers' own effect. The bands below are at the undoped lattice, and the gap's further change is the undoped host's under this strain, in r²SCAN.", "known_error": "Against measured lattices, for 17 dopants in Si, Ge, diamond, GaAs, GaSb and two oxides, the median error in the strain over the dopants' density was 0.25 Å³, or 9%, with every sign right, which passed our check. In those oxides, Nb's in SrTiO₃ was 1% too large, and Sn's in In₂O₃ 37% too small. It has no layered host.", "mean_linear_strain_percent": -1.476, "linear_strain_over_the_dopants'_density_ang3": -16.37, "gap's_further_change_eV": 0.27}, "bands": {"method": "Each method is a self-consistent run in VASP 6.6.1 (our patched build) on the structure above, with a Gaussian smearing of 0.08 eV and no spin–orbit coupling. Our own script unfolds its orbitals by projecting them on the host's Bloch states. A doped cell's band edge is where most of the weight of the host's edge state has gone, so the dopant's own states may lie in the gap beyond it. Where the dopant splits degenerate states, an edge or valley is the mean of those that fold onto one k-point of the cell. Changes are from the same cell with no dopant, and an edge's own shift is against the mean potential at the cores of the host's atoms beyond the dopant's neighbours. A share on an atom is that of the weight within all the atoms' spheres. Carriers count as free where over half of their orbital (or 35%, if that gives a whole number of them) lies on the host's few states nearest the edge, or nearly all on its nearest dozen, and the edge itself holds some. Two filled orbitals that share one such state evenly count as one. The plane waves reach 430 eV, with the PAW files C_GW, In_d_GW and Sb_GW. The undoped host's Fermi surface for that many carriers comes from fine k-meshes of its primitive cell, in the same method, at 0 K, and gives the rigid bands' values. The unfolded band's shift and slope at 4 pairs of k-points then give the values with the dopant, and those with the same carriers in a uniform background in its place. Those points lie away from the array's Bragg planes, on HSE06's surface for the nearest of 0.5, 1, 2 or 3 carriers in the cell. An ordered array also slows an orbital just by mixing in the host's states that it folds nearby, as a random alloy wouldn't. So the slope is divided by that which the same mixture of up to 14 of the nearest would have in the rigid bands. The Fermi level and the edges keep the array's repulsion between those states, except among nearly level ones, whose mean is taken. The optical mass is ne²/ε₀ωp², with ωp unscreened, so a measured plasma edge lies lower by about √ε∞. It has no enhancement by phonons. None of these functionals has the carriers' dynamical screening, which narrows a real doped crystal's gap, and only the hybrid has part of their exchange. The absorption edge is the lowest vertical transition that the carriers don't block, whether or not it's allowed, with no excitons or band tails. The band that holds no carriers is taken to shift as its edge does. The array folds host states near the valence edge onto each other, and the dopant's self-consistent potential mixes them. The scattering potential is the root-mean-square matrix element between those that first become nearly level, about 0.27 eV from the edge and 0.68 Å⁻¹ apart, times the cell's volume. Where a second band is nearly level at the same wavevector, the mean includes the element with it too, which may be zero by symmetry. In the Born approximation the rate of scattering between them goes as its square. It isn't a mobility, and says nothing of scattering between other states. It's left out where the dopant mixes them strongly with further levels.", "known_error": "The masses missed our check against measured plasma energies: for 10 pairs of host and dopant, HSE06's median error was 32%, and the meta-GGAs' 19 to 34%. In HSE06, Mo in In₂O₃ got no mass, and counts as a miss. P in Ge was within 1%, Sn in In₂O₃ about 10% too light, C in GaAs 45% too heavy, and Nb in SrTiO₃ 65% too light. Two labs' masses for Al in ZnO themselves differ by a factor of 1.8. The rise of the absorption edge, or of the Fermi level over the valence edge, missed our check: for 10 donors in oxides and GaN, HSE06's was always above the measured one, by a median of 0.24 eV, or 82%, and the meta-GGAs' by 0.23 to 0.29 eV. It had the right order in 39 of the 41 pairs of one lab's samples that differ by over 0.05 eV. The gap's narrowing by carriers missed our check: for Si in β-Ga₂O₃ and Zn in GaAs, HSE06 gave only about 12% of that inferred from measurements, and the meta-GGAs about 5%. In our tests on F in ZnO and Al in Si, a cutoff of 620 eV with finer grids moved the meta-GGAs' change of gap, Fermi level and mass by at most 1%. For Al in 54 atoms of Si, a finer k-mesh moved HSE06's by 3%, 1% and under 1%. The array's shape matters. For 147 dopants in two shapes of cell, scaled to one concentration, r²SCAN's change of gap differed by a median of 0.012 eV (28% of it), and for one in ten by over 0.04 eV, or more than its own size. Between two shapes of cell, for 120 donors and acceptors in r²SCAN, the dopant's effect on the Fermi level differed by a median of 0.006 eV (2% of its depth), and for one in ten by over 0.04 eV (9%). Its effect on the mass differed by under 4% of the mass for nine in ten. ", "HSE06, a screened hybrid": {"k_mesh": "2×2×2, shifted off Γ", "spin": "It was run without spin.", "outcome": "Each dopant gives 1 free hole to the host's valence band, or 9.0×10²⁰ cm⁻³.", "undoped_gap_eV": 0.32, "gap_change_eV": -0.37, "conduction_edge": {"shift_eV": -0.322, "weight_kept_percent": 89, "on_the_dopant_percent": 4.1}, "valence_edge": {"shift_eV": 0.048, "weight_kept_percent": 93, "on_the_dopant_percent": 2.3}, "free_holes": {"with_the_dopant": {"fermi_level_below_the_valence_edge_eV": 0.273, "fermi_level_below_the_conduction_edge_eV": 0.223, "absorption_edge's_rise_eV": 0.177, "optical_mass_in_electron_masses": 0.407, "unscreened_plasma_energy_eV": 1.75}, "undoped_in_a_uniform_background": {"gap_change_eV": -0.018, "fermi_level_below_the_valence_edge_eV": 0.316, "absorption_edge's_rise_eV": 0.572, "optical_mass_in_electron_masses": 0.388, "unscreened_plasma_energy_eV": 1.79}, "undoped_with_rigid_bands": {"fermi_level_below_the_valence_edge_eV": 0.313, "absorption_edge's_rise_eV": 0.587, "optical_mass_in_electron_masses": 0.388, "unscreened_plasma_energy_eV": 1.79, "states_at_the_fermi_level_per_eV_cm3": 4.7e+21}}, "band_at_the_fermi_surface": {"slope_over_the_undoped_band's": 0.95, "at_each_pair_of_k_points": [0.96, 0.96, 0.95, 0.95], "with_only_the_seven_nearest_put_down_to_the_array": 0.95, "with_the_array's_own_slowing": 0.91, "weight_kept_percent": 86, "on_the_dopant_percent": 1.2, "mostly_in_its_shell": "p", "on_the_replaced_atom_when_undoped_percent": 4.9}, "scattering_potential_for_holes_eV_ang3": 100.0, "notes": ["The conduction edge has fallen below the valence edge, so the gap is inverted."]}, "r²SCAN, a meta-GGA": {"k_mesh": "6×6×6, shifted off Γ", "spin": "It was run without spin.", "outcome": "Each dopant gives 1 free hole to the host's valence band, or 9.0×10²⁰ cm⁻³.", "gap_change_eV": -0.344, "conduction_edge": {"shift_eV": -0.327, "weight_kept_percent": 87, "on_the_dopant_percent": 4.1}, "valence_edge": {"shift_eV": 0.016, "weight_kept_percent": 93, "on_the_dopant_percent": 2.6}, "free_holes": {"with_the_dopant": {"fermi_level_below_the_valence_edge_eV": 0.265, "absorption_edge's_rise_eV": 0.199, "optical_mass_in_electron_masses": 0.419, "unscreened_plasma_energy_eV": 1.72}, "undoped_in_a_uniform_background": {"gap_change_eV": 0.008, "fermi_level_below_the_valence_edge_eV": 0.305, "absorption_edge's_rise_eV": 0.591, "optical_mass_in_electron_masses": 0.398, "unscreened_plasma_energy_eV": 1.77}, "undoped_with_rigid_bands": {"fermi_level_below_the_valence_edge_eV": 0.307, "absorption_edge's_rise_eV": 0.585, "optical_mass_in_electron_masses": 0.394, "unscreened_plasma_energy_eV": 1.78, "states_at_the_fermi_level_per_eV_cm3": 4.8e+21}, "rigid_bands'_change_with_spin_orbit_coupling": {"fermi_level's_depth_eV": 0.196, "optical_mass_percent": 29}}, "band_at_the_fermi_surface": {"slope_over_the_undoped_band's": 0.94, "at_each_pair_of_k_points": [0.94, 0.95, 0.94, 0.94], "with_only_the_seven_nearest_put_down_to_the_array": 0.94, "with_the_array's_own_slowing": 0.9, "weight_kept_percent": 86, "on_the_dopant_percent": 1.3, "mostly_in_its_shell": "p", "on_the_replaced_atom_when_undoped_percent": 4.9}, "scattering_potential_for_holes_eV_ang3": 90.0, "notes": ["The conduction edge has fallen below the valence edge, so the gap is inverted."]}, "TASK, a meta-GGA made for band gaps": {"k_mesh": "6×6×6, shifted off Γ", "spin": "It was run without spin.", "outcome": "Each dopant gives 1 free hole to the host's valence band, or 9.0×10²⁰ cm⁻³.", "gap_change_eV": -0.377, "conduction_edge": {"shift_eV": -0.36, "weight_kept_percent": 87, "on_the_dopant_percent": 5.1, "split_between": [{"shift_eV": -0.36, "weight_percent": 87}, {"shift_eV": 1.931, "weight_percent": 10}]}, "valence_edge": {"shift_eV": 0.017, "weight_kept_percent": 93, "on_the_dopant_percent": 2.5}, "free_holes": {"with_the_dopant": {"fermi_level_below_the_valence_edge_eV": 0.281, "absorption_edge's_rise_eV": 0.179, "optical_mass_in_electron_masses": 0.406, "unscreened_plasma_energy_eV": 1.75}, "undoped_in_a_uniform_background": {"gap_change_eV": 0.007, "fermi_level_below_the_valence_edge_eV": 0.322, "absorption_edge's_rise_eV": 0.604, "optical_mass_in_electron_masses": 0.385, "unscreened_plasma_energy_eV": 1.8}, "undoped_with_rigid_bands": {"fermi_level_below_the_valence_edge_eV": 0.324, "absorption_edge's_rise_eV": 0.599, "optical_mass_in_electron_masses": 0.382, "unscreened_plasma_energy_eV": 1.8, "states_at_the_fermi_level_per_eV_cm3": 4.6e+21}}, "band_at_the_fermi_surface": {"slope_over_the_undoped_band's": 0.94, "at_each_pair_of_k_points": [0.94, 0.94, 0.94, 0.93], "with_only_the_seven_nearest_put_down_to_the_array": 0.93, "with_the_array's_own_slowing": 0.9, "weight_kept_percent": 88, "on_the_dopant_percent": 1.4, "mostly_in_its_shell": "p", "on_the_replaced_atom_when_undoped_percent": 4.9}, "scattering_potential_for_holes_eV_ang3": 88.0}, "LAK, a meta-GGA made for gaps and bonding": {"k_mesh": "6×6×6, shifted off Γ", "spin": "It was run without spin.", "outcome": "Each dopant gives 1 free hole to the host's valence band, or 9.0×10²⁰ cm⁻³.", "gap_change_eV": -0.37, "conduction_edge": {"shift_eV": -0.342, "weight_kept_percent": 87, "on_the_dopant_percent": 4.2}, "valence_edge": {"shift_eV": 0.027, "weight_kept_percent": 93, "on_the_dopant_percent": 2.5}, "free_holes": {"with_the_dopant": {"fermi_level_below_the_valence_edge_eV": 0.263, "absorption_edge's_rise_eV": 0.157, "optical_mass_in_electron_masses": 0.424, "unscreened_plasma_energy_eV": 1.71}, "undoped_in_a_uniform_background": {"gap_change_eV": -0.004, "fermi_level_below_the_valence_edge_eV": 0.303, "absorption_edge's_rise_eV": 0.562, "optical_mass_in_electron_masses": 0.402, "unscreened_plasma_energy_eV": 1.76}, "undoped_with_rigid_bands": {"fermi_level_below_the_valence_edge_eV": 0.305, "absorption_edge's_rise_eV": 0.568, "optical_mass_in_electron_masses": 0.4, "unscreened_plasma_energy_eV": 1.76, "states_at_the_fermi_level_per_eV_cm3": 4.9e+21}}, "band_at_the_fermi_surface": {"slope_over_the_undoped_band's": 0.94, "at_each_pair_of_k_points": [0.95, 0.95, 0.94, 0.94], "with_only_the_seven_nearest_put_down_to_the_array": 0.94, "with_the_array's_own_slowing": 0.9, "weight_kept_percent": 87, "on_the_dopant_percent": 1.3, "mostly_in_its_shell": "p", "on_the_replaced_atom_when_undoped_percent": 4.8}, "scattering_potential_for_holes_eV_ang3": 91.0, "notes": ["The conduction edge has fallen below the valence edge, so the gap is inverted."]}}, "run_times": ["PBEsol relaxation of a doped cell in VASP, 6 runs (64 atoms): 217 to 603 s each on 16 vCPUs (AMD EPYC, Intel Xeon).", "r²SCAN relaxation of a doped cell in VASP, 2 runs (64 atoms): 1,043 to 6,063 s each on 32 vCPUs (AMD EPYC, Intel Xeon).", "r²SCAN relaxation of a doped cell in VASP (32 atoms): 409 s on 16 vCPUs (Intel Xeon).", "r²SCAN bands of the doped cell in VASP (32 atoms): 884 s on 32 vCPUs (AMD EPYC).", "r²SCAN stress of the doped cell in VASP (32 atoms): 1,942 s on 16 vCPUs (Intel Xeon).", "r²SCAN stress of the undoped cell in VASP (32 atoms): 1,314 s on 16 vCPUs (AMD EPYC).", "r²SCAN bands of the undoped cell in VASP (32 atoms): 660 s on 32 vCPUs (AMD EPYC).", "r²SCAN bands of the undoped cell with carriers in a uniform background in VASP (32 atoms): 679 s on 32 vCPUs (AMD EPYC).", "TASK bands of the doped cell in VASP (32 atoms): 1,093 s on 32 vCPUs (Intel Xeon).", "TASK bands of the undoped cell in VASP (32 atoms): 667 s on 32 vCPUs (AMD EPYC).", "TASK bands of the undoped cell with carriers in a uniform background in VASP (32 atoms): 710 s on 32 vCPUs (Intel Xeon).", "LAK bands of the doped cell in VASP (32 atoms): 697 s on 32 vCPUs (Intel Xeon).", "LAK bands of the undoped cell in VASP (32 atoms): 851 s on 32 vCPUs (Intel Xeon).", "LAK bands of the undoped cell with carriers in a uniform background in VASP (32 atoms): 651 s on 32 vCPUs (Intel Xeon).", "HSE06 bands of the doped cell in VASP (32 atoms): 1,694 s on 32 vCPUs (Intel Xeon).", "HSE06 bands of the undoped cell in VASP (32 atoms): 3,157 s on 32 vCPUs (Intel Xeon).", "HSE06 bands of the undoped cell with carriers in a uniform background in VASP (32 atoms): 2,037 s on 32 vCPUs (AMD EPYC)."]}